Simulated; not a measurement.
{"series": "Responses to fields and strains: ZrO2 with 2n Ga on cation sites and n anion vacancies, in a cell of 32 formula units, stress-free", "what_changes": "the number n", "about": "These values are gathered from the members' own records, and the series may have further members that aren't given here. A pair of members is compared in the methods that have both. The methods disagree on it if two put it in opposite orders, each by more than any stated margin, and it's otherwise too close to tell if one is within that margin. Signs are counted likewise. A percentage is null where the mean size is within the margin. Agreement between methods doesn't show that they're right.", "quantities": [{"quantity": "the polar phase's mean static permittivity", "methods_and_checks": ["DFT, for one domain at 0 K, from structures that the learned potential PET-MAD proposed. Each functional has its own relaxations. Against measurements, the static permittivity of stress-free cells in r²SCAN+rVV10 had errors of −31 to +145% (8 values) in HfO2 and its alloys and −11 to +27% (6 values) in ZrO2 and its alloys."], "members": [{"member": "n = 0 (Zr32O64)", "r²SCAN+rVV10": 25.0, "r²SCAN": 25.8, "PBEsol": 26.4, "LDA": 24.5, "HSE06": 24.8}, {"member": "n = 1 (Zr30Ga2O63)", "r²SCAN+rVV10": 28.3, "r²SCAN": 29.0, "PBEsol": 29.5, "LDA": 28.4, "HSE06": 27.6}, {"member": "n = 2 (Zr28Ga4O62)", "note": "In every method the polar cell lies 30 to 33% of the way from the pure phase to the tetragonal phase, so its piezoelectric constants can be far from an undistorted one's.", "r²SCAN+rVV10": 32.2, "r²SCAN": 32.0, "PBEsol": 36.2, "HSE06": 30.3}], "agreement": {"margin": 0.3, "all methods": {"on_each_member's_sign": {"agree": 3, "disagree": 0}, "on_each_pair's_order": {"agree": 3, "disagree": 0}}, "r²SCAN against r²SCAN+rVV10": {"on_each_member's_sign": {"agree": 3, "disagree": 0}, "on_each_pair's_order": {"agree": 3, "disagree": 0}, "mean_difference": 0.433, "mean_absolute_difference_as_percent_of_the_mean_size": 2.0, "mean_absolute_difference_in_changes_between_members_as_percent_of_their_mean_size": 13.9}, "PBEsol against r²SCAN+rVV10": {"on_each_member's_sign": {"agree": 3, "disagree": 0}, "on_each_pair's_order": {"agree": 3, "disagree": 0}, "mean_difference": 2.2, "mean_absolute_difference_as_percent_of_the_mean_size": 7.7, "mean_absolute_difference_in_changes_between_members_as_percent_of_their_mean_size": 38.9}, "HSE06 against r²SCAN+rVV10": {"on_each_member's_sign": {"agree": 3, "disagree": 0}, "on_each_pair's_order": {"agree": 3, "disagree": 0}, "mean_difference": -0.933, "mean_absolute_difference_as_percent_of_the_mean_size": 3.3, "mean_absolute_difference_in_changes_between_members_as_percent_of_their_mean_size": 23.6}, "LDA against r²SCAN+rVV10": {"on_each_member's_sign": {"agree": 2, "disagree": 0}, "on_each_pair's_order": {"agree": 1, "disagree": 0}, "mean_difference": -0.2, "mean_absolute_difference_as_percent_of_the_mean_size": 1.1, "mean_absolute_difference_in_changes_between_members_as_percent_of_their_mean_size": 18.2}}}, {"quantity": "the polar phase's e33, in C/m²", "methods_and_checks": ["DFT, for one domain at 0 K, from structures that the learned potential PET-MAD proposed. Each functional has its own relaxations. Signs are for an axis along the polarisation, as counted from the fluorite structure. This quantity wasn't checked against measurements in HfO2 or ZrO2."], "members": [{"member": "n = 0 (Zr32O64)", "r²SCAN+rVV10": -1.66, "r²SCAN": -1.48, "PBEsol": -1.56, "LDA": -1.78, "HSE06": -1.41}, {"member": "n = 1 (Zr30Ga2O63)", "r²SCAN+rVV10": -1.33, "r²SCAN": -1.14, "PBEsol": -1.23, "LDA": -1.4, "HSE06": -1.04}, {"member": "n = 2 (Zr28Ga4O62)", "note": "In every method the polar cell lies 30 to 33% of the way from the pure phase to the tetragonal phase, so its piezoelectric constants can be far from an undistorted one's.", "r²SCAN": -1.01, "PBEsol": -1.03, "HSE06": -1.01}]}, {"quantity": "the polar phase's d33 with its plane clamped, in pm/V", "methods_and_checks": ["DFT, for one domain at 0 K, from structures that the learned potential PET-MAD proposed. Each functional has its own relaxations. Signs are for an axis along the polarisation, as counted from the fluorite structure. This quantity wasn't checked against measurements in HfO2 or ZrO2."], "members": [{"member": "n = 0 (Zr32O64)", "r²SCAN+rVV10": -4.43, "r²SCAN": -3.9, "PBEsol": -4.29, "LDA": -4.76, "HSE06": -3.56}, {"member": "n = 1 (Zr30Ga2O63)", "r²SCAN+rVV10": -3.62, "r²SCAN": -3.13, "PBEsol": -3.49, "LDA": -3.79, "HSE06": -2.76}, {"member": "n = 2 (Zr28Ga4O62)", "note": "In every method the polar cell lies 30 to 33% of the way from the pure phase to the tetragonal phase, so its piezoelectric constants can be far from an undistorted one's.", "r²SCAN": -2.57, "PBEsol": -2.45, "HSE06": -2.57}]}, {"quantity": "the tetragonal phase's mean static permittivity", "methods_and_checks": ["DFT, for one domain at 0 K, from structures that the learned potential PET-MAD proposed. Each functional has its own relaxations. Against measurements, the static permittivity of stress-free cells in r²SCAN+rVV10 had errors of −31 to +145% (8 values) in HfO2 and its alloys and −11 to +27% (6 values) in ZrO2 and its alloys."], "members": [{"member": "n = 0 (Zr32O64)", "r²SCAN+rVV10": 48.7, "r²SCAN": 56.8, "PBEsol": 51.5, "LDA": 40.2, "HSE06": 52.3}, {"member": "n = 1 (Zr30Ga2O63)", "r²SCAN+rVV10": 41.2, "r²SCAN": 46.9, "PBEsol": 43.9, "LDA": 36.0, "HSE06": 44.8}, {"member": "n = 2 (Zr28Ga4O62)", "note": "In every method the tetragonal cell has distorted with the cell's own period, and only 43 to 52% of the Hf and Zr that could have eight bonds keep them. That can halve its permittivity.", "r²SCAN+rVV10": 28.6, "r²SCAN": 30.0, "PBEsol": 30.8, "LDA": 28.9, "HSE06": 29.4}], "agreement": {"margin": 0.4, "all methods": {"on_each_member's_sign": {"agree": 3, "disagree": 0}, "on_each_pair's_order": {"agree": 3, "disagree": 0}}, "r²SCAN against r²SCAN+rVV10": {"on_each_member's_sign": {"agree": 3, "disagree": 0}, "on_each_pair's_order": {"agree": 3, "disagree": 0}, "mean_difference": 5.07, "mean_absolute_difference_as_percent_of_the_mean_size": 12.8, "mean_absolute_difference_in_changes_between_members_as_percent_of_their_mean_size": 33.3}, "PBEsol against r²SCAN+rVV10": {"on_each_member's_sign": {"agree": 3, "disagree": 0}, "on_each_pair's_order": {"agree": 3, "disagree": 0}, "mean_difference": 2.57, "mean_absolute_difference_as_percent_of_the_mean_size": 6.5, "mean_absolute_difference_in_changes_between_members_as_percent_of_their_mean_size": 3.0}, "LDA against r²SCAN+rVV10": {"on_each_member's_sign": {"agree": 3, "disagree": 0}, "on_each_pair's_order": {"agree": 3, "disagree": 0}, "mean_difference": -4.47, "mean_absolute_difference_as_percent_of_the_mean_size": 11.8, "mean_absolute_difference_in_changes_between_members_as_percent_of_their_mean_size": 43.8}, "HSE06 against r²SCAN+rVV10": {"on_each_member's_sign": {"agree": 3, "disagree": 0}, "on_each_pair's_order": {"agree": 3, "disagree": 0}, "mean_difference": 2.67, "mean_absolute_difference_as_percent_of_the_mean_size": 6.8, "mean_absolute_difference_in_changes_between_members_as_percent_of_their_mean_size": 13.9}}}, {"quantity": "the monoclinic phase's mean static permittivity", "methods_and_checks": ["DFT, for one domain at 0 K, from structures that the learned potential PET-MAD proposed. Each functional has its own relaxations. Against measurements, the static permittivity of stress-free cells in r²SCAN+rVV10 had errors of −31 to +145% (8 values) in HfO2 and its alloys and −11 to +27% (6 values) in ZrO2 and its alloys."], "members": [{"member": "n = 0 (Zr32O64)", "r²SCAN+rVV10": 19.8, "r²SCAN": 20.1, "PBEsol": 20.6, "LDA": 19.5, "HSE06": 19.2}, {"member": "n = 1 (Zr30Ga2O63)", "r²SCAN+rVV10": 19.4, "r²SCAN": 19.7, "PBEsol": 20.3, "LDA": 19.3, "HSE06": 18.9}, {"member": "n = 2 (Zr28Ga4O62)", "r²SCAN+rVV10": 19.7, "r²SCAN": 20.5, "PBEsol": 20.8, "LDA": 19.5, "HSE06": 19.8}], "agreement": {"margin": 0.2, "all methods": {"on_each_member's_sign": {"agree": 3, "disagree": 0}, "on_each_pair's_order": {"agree": 0, "disagree": 0, "too_close_to_tell": 3}}, "r²SCAN against r²SCAN+rVV10": {"on_each_member's_sign": {"agree": 3, "disagree": 0}, "on_each_pair's_order": {"agree": 2, "disagree": 0, "too_close_to_tell": 1}, "mean_difference": 0.467, "mean_absolute_difference_as_percent_of_the_mean_size": 2.4, "mean_absolute_difference_in_changes_between_members_as_percent_of_their_mean_size": 125.0}, "PBEsol against r²SCAN+rVV10": {"on_each_member's_sign": {"agree": 3, "disagree": 0}, "on_each_pair's_order": {"agree": 2, "disagree": 0, "too_close_to_tell": 1}, "mean_difference": 0.933, "mean_absolute_difference_as_percent_of_the_mean_size": 4.8, "mean_absolute_difference_in_changes_between_members_as_percent_of_their_mean_size": 75.0}, "LDA against r²SCAN+rVV10": {"on_each_member's_sign": {"agree": 3, "disagree": 0}, "on_each_pair's_order": {"agree": 0, "disagree": 0, "too_close_to_tell": 3}, "mean_difference": -0.2, "mean_absolute_difference_as_percent_of_the_mean_size": 1.0, "mean_absolute_difference_in_changes_between_members_as_percent_of_their_mean_size": 50.0}, "HSE06 against r²SCAN+rVV10": {"on_each_member's_sign": {"agree": 3, "disagree": 0}, "on_each_pair's_order": {"agree": 2, "disagree": 0, "too_close_to_tell": 1}, "mean_difference": -0.333, "mean_absolute_difference_as_percent_of_the_mean_size": 2.0, "mean_absolute_difference_in_changes_between_members_as_percent_of_their_mean_size": 175.0}}}]}